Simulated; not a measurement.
{"formula": "LaBr3", "space_group": "P6_3/m", "property": "Seebeck coefficient against doping and temperature", "of": {"carriers": "holes"}, "method": {"name": "Boltzmann equation at a constant relaxation time, on HSE06's bands with spin–orbit coupling, as our own script fitted them to its levels and r²SCAN's", "program": "Our DFT code and BoltzTraP2 26.3.1", "known_error": "In our only tests with gaps over 1 eV in r²SCAN, on three oxides and TiCoSb, whose gaps reach 2.2 eV, it fell short of all 14 measured coefficients, typically by a third."}, "notes": ["BoltzTraP2 interpolated the bands from 57 k-points that symmetry leaves distinct, and misses further points near the edges by about 3 meV.", "Each mass is that of one parabolic band with as many holes and the same conductivity or Seebeck coefficient.", "The values without an axis are for grains of all orientations side by side.", "While one sign of carrier conducts, the coefficient depends on how the relaxation time changes with energy, and not on its length. The second set of values has scattering in proportion to the density of states, which in doped crystals missed measurements by more, nearly always falling short, and sometimes had the wrong sign.", "The highest power factor is sought among the dopings of 10¹⁷ to 10²¹ per cm³ that give the coefficient the carriers' own sign, and leave the Fermi level within 0.5 eV of the gap.", "Doping only moves the Fermi level in the static crystal's bands, which is crude at 10²¹ per cm³. Phonon drag and polarons are left out, and whether the crystal can be so doped or so heated isn't calculated.", "The remaining notes are on the crystal's structure and ground state.", "Only estimates put some other structures of this formula higher, so one may still be lower. They rest partly on a stored DFT result in VASP's r²SCAN+rVV10, shifted by a fit to the scale of our DFT code's r²SCAN+rVV10, and partly on a structure that a learned potential relaxed, and DFT didn't.", "The gap of a halide in r²SCAN+rVV10 is typically 25 to 35% too narrow, by our tests."], "caution": "Some of these results are doubtful; see the notes after them.", "values": {"net_doping_per_cm3": [1e+18, 1e+19, 1e+20, 1e+21], "seebeck_coefficient_microvolt_per_K": {"300 K": [592, 397, 217, 78], "600 K": [700, 502, 307, 129], "900 K": [750, 552, 354, 165]}, "seebeck_coefficient_with_scattering_by_density_of_states_microvolt_per_K": {"300 K": [477, 285, 128, 27], "600 K": [611, 413, 224, 72], "900 K": [679, 481, 286, 112]}, "seebeck_coefficient_by_axis_microvolt_per_K": {"a": {"300 K": [588, 393, 216, 76], "600 K": [695, 497, 302, 120], "900 K": [740, 542, 345, 153]}, "c": {"300 K": [599, 403, 219, 80], "600 K": [708, 510, 316, 142], "900 K": [764, 565, 368, 181]}}, "conductivity_over_relaxation_time_1e18_per_ohm_m_s": {"300 K": [0.016, 0.16, 1.6, 13], "600 K": [0.013, 0.13, 1.3, 11], "900 K": [0.011, 0.11, 1.0, 9.1]}, "conductivity_over_relaxation_time_by_axis_1e18_per_ohm_m_s": {"a": {"300 K": [0.015, 0.15, 1.4, 12], "600 K": [0.012, 0.12, 1.2, 9.7], "900 K": [0.0093, 0.092, 0.91, 7.7]}, "c": {"300 K": [0.019, 0.19, 1.8, 15], "600 K": [0.016, 0.16, 1.6, 14], "900 K": [0.013, 0.13, 1.3, 12]}}, "fermi_level_below_the_valence_band_top_eV": {"300 K": [-0.1, -0.04, 0.03, 0.14], "600 K": [-0.28, -0.16, -0.04, 0.12], "900 K": [-0.49, -0.31, -0.13, 0.08]}, "conductivity_mass_in_electron_masses": {"300 K": [1.7, 1.7, 1.8, 2.1], "600 K": [2.1, 2.1, 2.2, 2.6], "900 K": [2.7, 2.7, 2.7, 3.1]}, "seebeck_mass_in_electron_masses": {"300 K": [2.1, 2.2, 2.4, 2.7], "600 K": [2.5, 2.5, 2.5, 2.5], "900 K": [2.4, 2.4, 2.4, 2.3]}, "highest_power_factor_over_relaxation_time_1e10_W_per_m_K2_s": {"300 K": 9.5, "600 K": 20, "900 K": 25}, "doping_at_that_power_factor_per_cm3": {"300 K": 4e+20, "600 K": 6e+20, "900 K": 8e+20}, "seebeck_coefficient_at_that_power_factor_microvolt_per_K": {"300 K": 127, "600 K": 168, "900 K": 180}, "gap_of_these_bands_eV": 4.44}, "structure": {"cell": {"a": 7.964, "c": 4.509}, "sites": [["La", "2c", "1/3", "2/3", 0.25], ["Br", "6h", 0.3841, 0.086, 0.25]], "relaxed_in": "r²SCAN+rVV10", "starting_structure": "a measured one from the Crystallography Open Database"}, "ground_state": {"method": "r²SCAN+rVV10", "program": "our DFT code", "energy_above_hull_meV_per_atom": 0, "magnetic_order": "none"}, "notes_on_the_results": {"notes": ["The bands are r²SCAN's, corrected by a fit to HSE06's own levels at 55 k-points. Near the edges the fit misses a point that is left out of it by about 10 meV, on average.", "The bands have a gap of 4.44 eV, against a gap of 3.39 eV in r²SCAN with spin–orbit coupling. HSE06 places f bands only roughly, so these results would be unreliable if the narrow f bands of La lay near a band edge, which this calculation doesn't tell.", "Within 0.3 eV of their top, the valence bands have maxima at Γ (one valley) and at Γ (one valley, 0.05 eV lower). Near the conduction band's bottom the fit misses one of HSE06's own levels by 27 meV."]}, "run_times": {"this_property": ["Our DFT code, r²SCAN single point, 2 runs (8 atoms): 11 s (200 k-points) and 13 s (45 k-points) on 4 vCPUs (Intel Xeon).", "Our DFT code, r²SCAN single point with band energies, 2 runs (8 atoms, 45 k-points): 6 s (bands at 9 k-points) and 22 s (bands at 57 k-points) on 4 vCPUs (Intel Xeon).", "Our DFT code, r²SCAN+SOC single point with band energies, 3 runs (8 atoms, 45 k-points): from 7 s (bands at 25 k-points) to 15 s (bands at 60 k-points) on 16 vCPUs (AMD EPYC), summing to 29 s.", "Our DFT code, r²SCAN+SOC single point with band energies, 2 runs (8 atoms, 45 k-points): 10 s (bands at 4 k-points) and 15 s (bands at 9 k-points) on 4 vCPUs (AMD EPYC).", "Gaussian-process model of a hybrid's correction to the bands, 4 runs: 1 to 2 s each on 4 vCPUs (Intel Xeon), summing to 5 s.", "Our DFT code, HSE06+SOC single point with band energies, 3 runs (8 atoms, 36 k-points, light settings): from 88 s (bands at 14 k-points) to 98 s (bands at 18 k-points) on 16 vCPUs (AMD EPYC), summing to 4.6 min.", "BoltzTraP2, band interpolation and Boltzmann transport (8 atoms, 14 bands, 57 irreducible k-points): 5 s on 4 vCPUs (Intel Xeon).", "BoltzTraP2, band interpolation and search for valleys (8 atoms, 14 bands, 57 irreducible k-points): 2 s on 4 vCPUs (Intel Xeon).", "Together these used 87 vCPU-minutes."]}}